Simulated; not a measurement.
{"material": "GaN with Zn on 16.7% of the cation sites and Si on 16.7% of the cation sites, as a (0001) film at +2% biaxial strain", "series": ["GaN with 8 X on cation sites and 8 Si on cation sites, in a cell of 48 formula units, as a film at +2% strain: the element X changes", "GaN with 8 Zn on cation sites and 8 X on cation sites, in a cell of 48 formula units, as a film at +2% strain: the element X changes", "GaN with n Zn on cation sites and n Si on cation sites, in a cell of 48 formula units, as a film at +2% strain: the number n changes", "GaN with 8 Zn on cation sites and 8 Si on cation sites, in a cell of 48 formula units, as a film: the strain changes"], "method": "Plane-wave PAW DFT in our DFT code, with static nuclei, in a neutral periodic cell of 48 formula units, Ga32Zn8Si8N48. Structures were searched with the learned potential PET-MAD, which also proposed the steps, and relaxed on r²SCAN+rVV10's forces at the k-point (¼, ¼, ¼). Values in r²SCAN, PBEsol and LDA are each relaxed again in that functional, on its own lattice, and HSE06's are single points on the r²SCAN+rVV10 structures. Energies, gaps and charges are taken on four k-points that include Γ, after a search for lower electronic states, which also tries spin in the main method, and in the others if the gap is narrow. A gap is between the last filled and the first empty level there, a defect's included. The smooth cutoff is centred at 570 eV, or 510 eV in HSE06. The film is a bulk cell with no surfaces, whose plane is held at this strain from the same composition's stress-free wurtzite phase (positive is tensile). Its height is free. The cations are in one fixed quasi-random arrangement. Coordinations are Hoppe's effective ones, with their weighted bond lengths. The layered structure is the wurtzite's own cell, relaxed with each column's mean buckling held at zero, so it needn't be a minimum. Two cells' levels are lined up by the mean electrostatic potential at their N atoms. There is no vibrational, surface or interface energy.", "known_errors": ["The checks against measurements give mean differences, for r²SCAN+rVV10 unless another method is named. Our marks were set beforehand. A value's is in brackets, and changes between compositions or stresses have to be within 50% of their size, with 80% going the right way.", "The lattice constant a, against AlScN and GaScN films: 0.8% off on 13 values (mark 1%); the changes are 31% off; 9 of 9 go the right way. This met our marks.", "The ratio c/a, against AlScN, AlBN, GaScN and ZnMgO films: 0.9% off on 20 values (mark 1.5%); the changes are 33% off; 12 of 12 go the right way. This met our marks.", "The HSE06 gap, against AlScN, AlBN, AlYN and ZnMgO films: 12% off on 13 values (mark 10%); the changes are 39% off; 7 of 8 go the right way. This missed our marks.", "The dopant's share past which rock salt is lower than wurtzite, against where it first appears in films: 33% off on 4 values (mark 25%). This missed our marks. It's 49% against 35 to 40% in AlScN, 37% against 58% in ZnMgO, and 19% against 30% in AlCrN.", "Other dopants weren't checked, nor the effects of vacancies or strain.", "VASP's r²SCAN+rVV10 differs by 1% on 7 energies (of 339 meV per formula unit on average).", "In undoped crystals, on 33 energies (of 350 meV per formula unit on average), the differences from the RPA are 3% for r²SCAN+rVV10, 5% for r²SCAN, 9% for PBEsol, 6% for LDA and 4% for HSE06.", "A doped cell's stress-free phases are searched twice, the second time harder. So a lower form may remain.", "Another quasi-random arrangement of the dopants changed 36 energies between phases by 5% on average, and 27 meV per formula unit at most."], "energy_over_the_wurtzite_phase_meV_per_formula_unit": {"layered hexagonal (held flat)": {"r²SCAN+rVV10": 479.5, "r²SCAN": 480.1, "PBEsol": 448.7, "LDA": 466.7, "HSE06": 487.9, "methods_agree_on_the_sign": "yes"}}, "lowest_of_these": {"r²SCAN+rVV10": "wurtzite", "r²SCAN": "wurtzite", "PBEsol": "wurtzite", "LDA": "wurtzite", "HSE06": "wurtzite"}, "changes": {"from": "GaN with Zn on 16.7% of the cation sites and Si on 16.7% of the cation sites, as a (0001) film at 0% biaxial strain", "the layered hexagonal (held flat) phase's energy over the wurtzite phase's, in meV per formula unit": {"r²SCAN+rVV10": -81.9, "r²SCAN": -73.2, "PBEsol": -80.0, "LDA": -86.7, "HSE06": -76.2, "methods_agree_on_the_sign": "yes"}, "the wurtzite phase's gap, in eV": {"r²SCAN+rVV10": -0.05, "r²SCAN": -0.06, "PBEsol": -0.05, "LDA": -0.05, "HSE06": -0.08, "methods_agree_on_the_sign": "yes"}, "the wurtzite phase's last filled and first empty levels, in eV": {"HSE06": [-0.11, -0.18]}}, "phases": {"wurtzite": {"search": "PET-MAD relaxed 17 starts, of which 17 kept this phase, and r²SCAN+rVV10 refined 1.", "r²SCAN+rVV10": {"a_A": 3.211, "c_A": 5.075, "c_over_a": 1.581, "mean_u": 0.381, "least_and_most_buckling_of_a_column_A": [0.51, 0.75], "volume_per_cation_site_A3": 22.66, "by_element": {"Ga": {"coordination": 3.9, "bond_A": 1.953, "bader_charge_e": 1.67}, "Zn": {"coordination": 3.8, "bond_A": 2.029, "bader_charge_e": 1.12}, "Si": {"coordination": 3.9, "bond_A": 1.785, "bader_charge_e": 3.13}, "N": {"coordination": 3.7, "bond_A": 1.917, "bader_charge_e": -1.82}}, "mean_stress_in_the_plane_GPa": 8.1}, "r²SCAN": {"a_A": 3.218, "c_A": 5.086}, "PBEsol": {"a_A": 3.216, "c_A": 5.085}, "LDA": {"a_A": 3.186, "c_A": 5.041}, "gap_eV": {"r²SCAN+rVV10": 1.68, "r²SCAN": 1.68, "PBEsol": 1.24, "LDA": 1.45, "HSE06": 2.61}}, "layered hexagonal (held flat)": {"r²SCAN+rVV10": {"a_A": 3.211, "c_A": 4.821, "c_over_a": 1.501, "mean_u": 0.5, "least_and_most_buckling_of_a_column_A": [0.0, 0.0], "volume_per_cation_site_A3": 21.53, "by_element": {"Ga": {"coordination": 3.3, "bond_A": 1.891, "bader_charge_e": 1.7}, "Zn": {"coordination": 3.3, "bond_A": 1.96, "bader_charge_e": 1.14}, "Si": {"coordination": 3.5, "bond_A": 1.757, "bader_charge_e": 3.13}, "N": {"coordination": 3.2, "bond_A": 1.862, "bader_charge_e": -1.84}}, "mean_stress_in_the_plane_GPa": -7.3}, "r²SCAN": {"a_A": 3.218, "c_A": 4.861}, "PBEsol": {"a_A": 3.216, "c_A": 4.813}, "LDA": {"a_A": 3.186, "c_A": 4.768}, "gap_eV": {"r²SCAN+rVV10": 1.83, "r²SCAN": 1.8, "PBEsol": 1.31, "LDA": 1.53, "HSE06": 2.71}, "last_filled_and_first_empty_levels'_shifts_from_the_wurtzite_phase_eV": {"HSE06": [0.08, 0.18]}}}, "r²SCAN+rVV10_structure_of_the_wurtzite_phase": {"cell_A": [[9.634, 0.0, 0.0], [0.0, 11.124, 0.0], [0.0, 0.0, 10.151]], "fractional_positions": {"Ga": "0.9995 0.9922 0.9994; 0.1703 0.2489 0.0003; 0.0033 0.1666 0.2502; 0.0035 0.9961 0.5023; 0.1719 0.2493 0.5041; 0.0024 0.1657 0.7501; 0.1664 0.4171 0.7452; 0.9949 0.6655 0.2457; 0.1700 0.9164 0.2498; 0.0057 0.5010 0.4994; 0.0015 0.6665 0.7491; 0.1694 0.9115 0.7497; 0.3310 0.1644 0.2474; 0.4957 0.4199 0.2502; 0.4950 0.2487 0.5047; 0.3302 0.5025 0.9999; 0.4979 0.7488 0.9957; 0.5017 0.9226 0.2517; 0.5035 0.7549 0.5009; 0.4993 0.9154 0.7533; 0.8350 0.2526 0.9987; 0.6652 0.1702 0.2485; 0.6651 0.0028 0.5025; 0.8351 0.2476 0.5006; 0.6613 0.1705 0.7517; 0.8348 0.4176 0.7470; 0.6672 0.4994 0.9983; 0.8279 0.9185 0.2519; 0.6642 0.5003 0.5010; 0.8348 0.7532 0.5014; 0.6664 0.6655 0.7499; 0.8331 0.9190 0.7533", "Zn": "0.1682 0.4140 0.2503; 0.3381 0.9999 0.9955; 0.3350 0.9998 0.5061; 0.3368 0.1645 0.7528; 0.4986 0.4161 0.7477; 0.3346 0.6682 0.7438; 0.6651 0.0021 0.9976; 0.8248 0.7531 0.9988", "Si": "0.0017 0.5006 0.0007; 0.1709 0.7422 0.9988; 0.1609 0.7485 0.4975; 0.4980 0.2561 0.0017; 0.3349 0.6614 0.2494; 0.3272 0.4983 0.5025; 0.8346 0.4199 0.2483; 0.6675 0.6641 0.2547", "N": "0.9993 0.9959 0.1925; 0.1654 0.2465 0.1888; 0.0026 0.1653 0.4407; 0.1776 0.4242 0.4465; 0.0032 0.9990 0.6917; 0.1614 0.2534 0.6927; 0.0013 0.1646 0.9435; 0.1533 0.4239 0.9464; 0.9807 0.4983 0.1783; 0.1808 0.7372 0.1805; 0.0107 0.6700 0.4374; 0.1605 0.8942 0.4382; 0.9989 0.5018 0.6881; 0.1585 0.7480 0.6681; 0.0211 0.6538 0.9509; 0.1579 0.8893 0.9443; 0.3333 0.9964 0.1950; 0.5007 0.2569 0.1805; 0.3334 0.1718 0.4356; 0.4839 0.4301 0.4414; 0.3316 0.9919 0.6999; 0.5043 0.2499 0.6870; 0.3480 0.1831 0.9537; 0.4972 0.4110 0.9557; 0.3374 0.5150 0.1928; 0.5006 0.7295 0.2036; 0.3160 0.6605 0.4303; 0.5067 0.9136 0.4382; 0.3266 0.5000 0.6717; 0.5076 0.7495 0.6851; 0.3212 0.6692 0.9457; 0.5019 0.9080 0.9415; 0.6674 0.0050 0.1960; 0.8325 0.2690 0.1936; 0.6662 0.1729 0.4380; 0.8380 0.4203 0.4228; 0.6678 0.0031 0.6929; 0.8345 0.2513 0.6918; 0.6549 0.1898 0.9465; 0.8491 0.4275 0.9432; 0.6796 0.5059 0.2015; 0.8160 0.7429 0.2029; 0.6679 0.6645 0.4280; 0.8338 0.9177 0.4431; 0.6747 0.5021 0.6866; 0.8354 0.7493 0.6917; 0.6581 0.6590 0.9402; 0.8368 0.9188 0.9392"}}, "run_times": ["one phase's search with PET-MAD, and its r²SCAN+rVV10 relaxations in our DFT code, 2 runs (96 atoms): 119 to 159 s each on 8 vCPUs (AMD EPYC).", "one phase's r²SCAN+rVV10 relaxations in our DFT code as a clamped film, with starts and steps from PET-MAD (96 atoms): 187 s on 8 vCPUs (Intel Xeon).", "one route's r²SCAN+rVV10 relaxations and elastic bands in our DFT code, with starts and steps from PET-MAD (96 atoms): 591 s on 8 vCPUs (AMD EPYC 9755).", "r²SCAN+rVV10 single points in our DFT code, with a search for lower electronic states and Bader charges (96 atoms): 541 s on 8 vCPUs (AMD EPYC 9755).", "the phases, bands and saddle relaxed again in r²SCAN, in our DFT code, with steps from PET-MAD (96 atoms): 562 s on 8 vCPUs (AMD EPYC 9755).", "r²SCAN single points in our DFT code, with a search for lower electronic states (96 atoms): 100 s on 8 vCPUs (AMD EPYC 9755).", "the phases, bands and saddle relaxed again in PBEsol, in our DFT code, with steps from PET-MAD (96 atoms): 1,023 s on 8 vCPUs (AMD EPYC 9755).", "PBEsol single points in our DFT code, with a search for lower electronic states (96 atoms): 81 s on 8 vCPUs (AMD EPYC 9755).", "the phases, bands and saddle relaxed again in LDA, in our DFT code, with steps from PET-MAD (96 atoms): 869 s on 8 vCPUs (AMD EPYC 9755).", "LDA single points in our DFT code, with a search for lower electronic states (96 atoms): 57 s on 8 vCPUs (AMD EPYC 9755).", "HSE06 single points in our DFT code, with a search for lower electronic states (96 atoms): 34 s on one H100."]}